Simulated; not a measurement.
{"formula": "BaAg2PdF6", "space_group": "C2/m", "property": "spin–orbit splittings at the band edges", "method": {"name": "r²SCAN with spin–orbit coupling", "program": "dft", "known_error": "In our tests on 11 semiconductors with no atom heavier than tellurium, r²SCAN's split-off energies were typically 5% under the measured ones (in Carrier and Wei, arXiv:cond-mat/0403409), while its gaps are usually too narrow, and its spin splittings have had only one test against measurement (Sakano et al., arXiv:1205.3005)."}, "notes": ["The bands, and so the gap, were made self-consistent with spin–orbit coupling, with no atom moved.", "The crystal has an inversion, which with time reversal keeps every level twofold, so no band's spins are split.", "Coordinates of k are in the reciprocal axes of the conventional cell.", "The remaining notes are on the crystal's structure and ground state.", "r²SCAN puts Cu's and Ag's filled d levels too high, so such a compound's gap is typically 1 to 2 eV too narrow, and can close."], "values": {"r²SCAN_gap_without_the_coupling_eV": 1.51, "r²SCAN_gap_with_the_coupling_eV": 1.48, "valence_top_at": "near k = (0.04, 0.01, −0.5)", "conduction_bottom_at": "near k = (0.02, 0.51, −0.5)", "valence_spin_splitting_meV": 0, "valence_spin_splitting_coefficient_α_eV_Å": 0, "conduction_spin_splitting_meV": 0, "conduction_spin_splitting_coefficient_α_eV_Å": 0}, "structure": {"cell": {"a": 9.145, "b": 5.772, "c": 6.689, "beta": 114.13}, "sites": [["Ag", "4i", 0.213, 0, 0.6998], ["Ba", "2a", 0, 0, 0], ["Pd", "2d", 0, 0.5, 0.5], ["F", "4e", 0.25, 0.25, 0], ["F", "8j", 0.0815, 0.2552, 0.3659]], "relaxed_in": "r²SCAN", "starting_structure": "a calculated one from the Alexandria database"}, "ground_state": {"method": "r²SCAN", "program": "dft", "energy_above_hull_meV_per_atom": 66, "magnetic_order": "none"}, "notes_on_the_results": {"notes": ["Without the coupling, neither edge is a threefold level that lies clear of the other bands, so no split-off energy is given."]}, "run_times": {"this_property": ["r²SCAN+SOC single point with band energies (10 atoms, 60 k-points, with a search for the band edges over many further k-points): 17 s on 16 vCPUs (AMD EPYC)."]}}